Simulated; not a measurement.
{"formula": "ReB2", "space_group": "P6_3/mmc", "property": "sound speeds, the Debye temperature, and rough estimates of the thermal conductivity", "method": {"name": "Christoffel's equation for sound, starting from the crystal as relaxed in rev-vdW-DF2", "program": "VASP 6.6.1", "run_in": "rev-vdW-DF2", "by_quantity": ["Debye temperature, longitudinal speed of sound, transverse speed of sound: rev-vdW-DF2, from the elastic constants"], "in_general": "The elastic constants, from strained cells in the ground state's own method, give the speeds and the Debye temperature. Cahill's model gives the conductivity of a glass, and Slack's formula a rough one for the crystal, with no scattering calculated and the anharmonicity guessed from Poisson's ratio. In our test on 51 measured crystals, with r²SCAN's elastic constants, Slack's was typically off by a factor of 2.6, either way. The ground state's own program gives the stresses. Our own scripts fit the elastic constants to them, and apply the published formulas."}, "values": {"longitudinal_sound_speed_of_a_polycrystal_in_km/s": 7.49, "shear_sound_speed_of_a_polycrystal_in_km/s": 4.66, "Debye_mean_of_the_sound_speeds_in_km/s": 5.11, "highest_sound_speed_in_any_direction_in_km/s": 8.99, "lowest_sound_speed_in_any_direction_in_km/s": 4.38, "acoustic_impedance_of_a_polycrystal_in_MRayl": 94.5, "Debye_temperature_from_the_elastic_constants_in_K": 727, "least_lattice_thermal_conductivity_at_300_K_by_Cahill's_model_in_W/(m_K)": 1.58, "lattice_thermal_conductivity_at_300_K_by_Slack's_formula_in_W/(m_K)": null}, "structure": {"cell": {"a": 2.904, "c": 7.493}, "sites": [["Re", "2c", "1/3", "2/3", 0.25], ["B", "4f", "1/3", "2/3", 0.5479]], "relaxed_in": "rev-vdW-DF2", "starting_structure": "a measured one from the Crystallography Open Database"}, "notes_on_the_results": {"notes": ["Sound, from the elastic constants by VASP's rev-vdW-DF2: in a polycrystal 7.49 km/s lengthwise and 4.66 in shear, from a bulk modulus of 343 GPa, a shear modulus of 274 GPa and a density of 12.61 g/cm³. Its acoustic impedance is 94.5 MRayl.", "The three waves' speeds in km/s are 7.14, 4.55 and 4.38 along a; 8.99, 4.55 and 4.55 along c. Over all directions they range from 4.38 to 8.99.", "Debye temperature: 727 K, from a mean speed of 5.11 km/s, which is over the single crystal's directions and weights the slowest waves most.", "Cahill's model gives 1.58 W/(m K) at 300 K for the conductivity that its lattice would have as a glass, which is roughly the least that it could have.", "In rev-vdW-DF2 it is a metal, whose electrons carry and scatter heat, so Slack's estimate is left out."]}, "run_times": {"this_calculation": ["The learned potential PET-OMat, finite-difference Hessian to precondition DFT's relaxation, 4 runs (6 atoms): 7 to 8 s each on 4 vCPUs (AMD EPYC), summing to 31 s.", "VASP, rev-vdW-DF2 relaxation in a fixed cell for the elastic constants, 4 runs (6 atoms, 4,761 k-points): from 2.0 min (2 steps) to 12 min (3 steps) on 16 vCPUs, summing to 25 min.", "Together these used 6.7 vCPU-hours."]}}